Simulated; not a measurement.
{"formula": "C6H5Cl3KNO5Ru", "space_group": "P-1", "property": "spin–orbit splittings at the band edges", "method": {"name": "r²SCAN with spin–orbit coupling", "program": "dft", "known_error": "In our tests on 11 semiconductors with no atom heavier than tellurium, r²SCAN's split-off energies were typically 5% under the measured ones (in Carrier and Wei, arXiv:cond-mat/0403409), while its gaps are usually too narrow, and its spin splittings have had only one test against measurement (Sakano et al., arXiv:1205.3005)."}, "notes": ["The bands, and so the gap, were made self-consistent with spin–orbit coupling, with no atom moved.", "The crystal has an inversion, which with time reversal keeps every level twofold, so no band's spins are split.", "Coordinates of k are in the reciprocal axes of the conventional cell.", "The remaining notes are on the crystal's structure and ground state.", "The gap in r²SCAN+rVV10 is typically 20 to 30% too narrow, by our tests."], "structure": {"cell": {"a": 6.54, "b": 9.567, "c": 10.748, "alpha": 71.52, "beta": 85.38, "gamma": 73.79}, "sites": [["K", "2i", 0.2029, 0.1098, 0.0125], ["Ru", "2i", 0.3242, 0.6721, 0.1906], ["C", "2i", 0.0063, 0.8575, 0.3026], ["C", "2i", 0.0162, 0.2933, 0.4693], ["C", "2i", 0.0781, 0.7172, 0.4066], ["C", "2i", 0.1365, 0.0224, 0.6695], ["C", "2i", 0.1622, 0.1685, 0.4512], ["C", "2i", 0.2753, 0.1604, 0.3256], ["O", "2i", 0.0833, 0.861, 0.1838], ["O", "2i", 0.1335, 0.2177, 0.2174], ["O", "2i", 0.2178, 0.0357, 0.5481], ["O", "2i", 0.2216, 0.6081, 0.3811], ["O", "2i", 0.3368, 0.6042, 0.7592], ["N", "2i", 0.4709, 0.4925, 0.7869], ["H", "2i", 0.0247, 0.6009, 0.6111], ["H", "2i", 0.109, 0.3287, 0.1841], ["H", "2i", 0.1964, 0.9099, 0.7384], ["H", "2i", 0.3555, 0.0408, 0.3356], ["H", "2i", 0.3976, 0.2228, 0.3092], ["Cl", "2i", 0.069, 0.568, 0.1293], ["Cl", "2i", 0.3841, 0.7886, 0.9666], ["Cl", "2i", 0.4625, 0.1969, 0.7464]], "relaxed_in": "r²SCAN+rVV10", "starting_structure": "a measured one from the Crystallography Open Database"}, "values": {"r²SCAN_gap_without_the_coupling_eV": 2.26, "r²SCAN_gap_with_the_coupling_eV": 2.23, "valence_top_at": "zone-boundary point k = (0.5, 0, 0)", "conduction_bottom_at": "zone-boundary point k = (0, 0, 0.5)", "valence_spin_splitting_meV": 0, "valence_spin_splitting_coefficient_α_eV_Å": 0, "conduction_spin_splitting_meV": 0, "conduction_spin_splitting_coefficient_α_eV_Å": 0}, "ground_state": {"method": "r²SCAN+rVV10", "program": "dft", "energy_above_hull_meV_per_atom": 276, "magnetic_order": "none"}, "notes_on_the_results": {"notes": ["Without the coupling, the conduction edge at the zone-boundary point k = (0, 0.5, 0.5) has three levels within 45 meV. With it, the second pair of levels there lies 40 meV higher than the first, and the third 81 meV higher. The closest fit to one threefold level has a split-off energy of 51 meV, with the reverse of the coupling's sign in p orbitals. That doesn't count as a value, since without the coupling another level lies only 31 meV beyond them, and may be among those pairs.", "Without the coupling, the valence edge isn't a threefold level that lies clear of the other bands, so it gets no split-off energy."]}, "run_times": {"this_property": ["r²SCAN single point, 2 runs (44 atoms): 12 s (24 k-points) and 27 s (72 k-points) on 16 vCPUs (AMD EPYC).", "r²SCAN single point with band energies, 2 runs (44 atoms, 24 k-points): 12 s (bands at 14 k-points) and 27 s (bands at 54 k-points) on 16 vCPUs (AMD EPYC).", "r²SCAN+SOC single point with band energies (44 atoms, 24 k-points, with a search for the band edges over many further k-points): 41 s on 16 vCPUs (AMD EPYC).", "Together these used 32 vCPU-minutes."]}}